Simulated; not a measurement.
{"material": "amorphous SiO₂/largely crystalline HfO₂ with an oxide layer of 75% Y and 25% Mo", "family": "dipole layers between amorphous silica and largely crystalline hafnia", "design": {"dopant": "Y", "codopant": "Mo", "share": 25}, "added_cations_1e14_per_cm2": {"Mo": 1.81, "Y": 5.44}, "method": "Learned potentials made this structure. NEP89 quenched the two films, and PET-MAD relaxed them, and then, with every mass set to 25 u, melted the middle of the stack at 5000 K, held it at 3200 K for 4.5 ps, cooled it to 1400 K in 9 ps and then to 100 K, and relaxed it. r²SCAN at 500 eV (PAW, Γ point, dipole correction) then relaxed it for up to 12 steps, towards 0.12 eV/Å. Atoms tagged 0 stayed where the potentials put them, and those tagged 2 moved as one body. The undoped stacks' and crystalline oxides' values were calculated beforehand in the DFT code, with the same PAW files. A threshold shift is the vacuum step of a blank, which is the same stack with a layer of HfO₂, less this stack's.", "check_against_measurements": "This method missed its check: for six elements, differences between mean shifts were 0.32 V off, where 0.25 was allowed and predicting no change gives 0.44. That supports a large change's direction, and not its size. The other quantities are unchecked. No measured shift was compared for Mo. Measured with Y alone, in other stacks: −0.14 V for 0.1 nm of its oxide, and −0.22 V for 0.7 nm (Zheng et al., IEEE Transactions on Electron Devices, 2022).", "limits": "There is no silicon channel, gate metal or fixed charge, and the layer was put at the interface by hand. The potentials have no explicit long-range electrostatics. PET-MAD's energies favour large dipoles more than r²SCAN's do, so it probably exaggerates differences between layers. The slab's free faces can set its gap. The melt's height is fixed by an assumed volume for each oxide, which the added thickness mostly repeats.", "note": "This is one small glass. Its step scatters from glass to glass by 0.6 to 1.2 V, depending on the layer, so only the mean of many is a prediction. A state's shares are as the DFT code divides it among the atoms, and another division would give other shares.", "zero_of_the_shifts": "The blank only adds HfO₂ to HfO₂, which should shift nothing, yet its vacuum step lies 0.26 ± 0.05 V from that of the stack with no layer, for an unknown cause. So the zero of these shifts is unsure by about that much, and those from the blank were mostly more negative than the measured ones.", "threshold_shift_of_all_cells_V": {"mean": -0.419, "standard_error": 0.08, "cells": 128, "mean_from_the_stack_with_no_layer": -0.154}, "r2SCAN": {"vacuum_step_hafnia_less_silica_eV": -2.205, "slab_gap_eV": 3.017, "highest_filled_state_shares": {"O": 0.95, "Si": 0.03, "Hf": 0.0, "Y": 0.02, "Mo": 0.0}, "lowest_empty_state_shares": {"O": 0.41, "Si": 0.0, "Hf": 0.04, "Y": 0.01, "Mo": 0.55}, "threshold_shift_V": 0.206, "largest_force_left_eV_per_angstrom": 0.16, "dopants": {"Mo": {"effective_coordination_number": 3.92, "oxygen_bond_angstrom": 1.763, "share_of_its_oxygens_on_Si": 0.0, "share_of_its_oxygens_on_Hf": 0.5}, "Y": {"effective_coordination_number": 5.12, "oxygen_bond_angstrom": 2.252, "share_of_its_oxygens_on_Si": 0.32, "share_of_its_oxygens_on_Hf": 0.57}}, "Si_O_Si_bridges": 44, "oxygens_on_one_Si": 8, "O_O_bonds": 0}, "HSE06_on_that_structure": {"vacuum_step_hafnia_less_silica_eV": -2.341, "slab_gap_eV": 4.131}, "structure_from_the_learned_potentials": {"cell_angstrom": [10.5, 10.5, 30.0], "elements": "O O O O Si O O Si O O O Si O O Si O O Si O O O O O O O O O O Si O Si O Si O O Si O Si O O O O Si O Si O O Si O O Si Si Si O O Si O O O O O Si Si O Si Si O Si Si Si O O O O O O O O O O O Hf Hf O Hf Hf O O O O O O O O O O O O O Hf O Hf O Hf O O O Hf O O O O Hf O O O O O Hf O Hf O Hf Hf Hf Hf Hf Hf Hf Hf O O O Hf Hf O O Hf O O O Hf O Hf O Y Y O Y O O O O O O Y O Mo O Y O O Mo O O O Y", "tags": "10111101010011110011001101001001100010001001010101010111000000010100100111211111222121211122212122222212121112221111221211211111212212222222111211111111111111111111111", "positions_angstrom": [[1.379, 1.653, 10.352], [8.316, 8.392, 5.664], [4.338, 3.747, 11.98], [1.038, 10.408, 12.429], [1.266, 1.426, 11.98], [5.216, 7.386, 14.671], [6.318, 6.711, 5.485], [4.087, 2.596, 13.069], [1.421, 1.264, 5.739], [5.738, 1.126, 10.46], [6.534, 1.057, 6.164], [5.37, 5.598, 6.177], [5.77, 8.973, 10.357], [4.192, 5.331, 9.982], [7.064, 8.894, 11.322], [10.375, 2.205, 12.277], [9.181, 1.003, 5.805], [1.27, 0.757, 9.036], [7.702, 2.407, 11.786], [9.22, 4.397, 12.738], [0.269, 9.429, 5.94], [5.67, 9.144, 5.972], [6.848, 7.667, 12.375], [3.136, 7.564, 9.154], [2.613, 5.385, 7.78], [6.615, 5.417, 13.905], [7.86, 4.992, 8.341], [8.038, 2.604, 7.522], [3.714, 5.187, 11.544], [3.978, 0.631, 5.94], [2.709, 4.539, 6.396], [9.419, 6.149, 10.259], [2.498, 8.776, 10.072], [3.137, 3.019, 6.693], [5.168, 0.045, 8.237], [8.206, 8.943, 8.564], [1.251, 9.642, 9.466], [0.126, 0.5, 6.323], [1.202, 4.577, 5.804], [2.591, 0.856, 8.109], [2.605, 1.962, 12.766], [9.595, 8.329, 7.986], [6.825, 8.054, 6.246], [2.148, 5.274, 11.821], [2.78, 1.459, 6.608], [3.542, 10.021, 10.32], [8.992, 4.563, 6.002], [5.884, 6.723, 13.32], [10.44, 6.802, 6.011], [5.378, 1.58, 12.965], [10.389, 5.257, 6.484], [1.297, 8.86, 12.885], [3.793, 6.082, 8.621], [7.197, 10.291, 12.169], [9.399, 3.583, 10.134], [6.551, 1.261, 11.862], [3.939, 5.173, 5.508], [8.042, 10.459, 7.999], [7.034, 8.044, 7.875], [0.086, 0.824, 7.935], [4.993, 6.322, 7.578], [9.786, 8.22, 6.37], [7.77, 4.099, 6.992], [8.251, 8.846, 10.194], [9.235, 4.966, 9.211], [5.036, 10.312, 9.812], [6.305, 4.276, 6.333], [5.329, 0.082, 6.614], [9.176, 3.141, 11.686], [7.97, 1.132, 6.887], [10.423, 5.112, 8.119], [2.056, 8.178, 11.535], [1.593, 5.943, 15.472], [1.921, 7.078, 20.534], [5.827, 7.169, 24.461], [9.9, 7.013, 20.766], [4.922, 3.707, 20.738], [10.0, 3.706, 20.952], [9.957, 2.257, 18.741], [7.002, 0.009, 20.22], [8.59, 1.917, 22.698], [1.87, 8.914, 24.087], [4.456, 0.165, 22.988], [8.516, 0.739, 16.947], [9.704, 3.667, 22.988], [6.015, 5.7, 20.39], [5.868, 5.412, 22.505], [1.755, 8.715, 18.61], [4.682, 2.267, 18.571], [7.229, 7.652, 17.401], [8.269, 7.163, 24.513], [3.017, 0.165, 24.511], [3.341, 5.416, 22.699], [7.595, 9.37, 15.058], [0.576, 7.167, 24.459], [2.042, 3.688, 20.378], [5.827, 3.665, 24.462], [0.619, 8.913, 22.502], [3.018, 3.665, 24.515], [1.869, 5.415, 24.087], [8.268, 0.164, 24.511], [7.122, 8.914, 24.088], [4.568, 0.167, 20.885], [1.87, 1.913, 24.087], [7.136, 7.398, 20.208], [0.618, 5.416, 22.501], [10.355, 0.206, 20.719], [0.555, 8.668, 20.264], [4.614, 7.233, 20.889], [3.34, 1.916, 22.698], [8.592, 8.914, 22.698], [8.589, 5.416, 22.697], [8.594, 7.027, 18.593], [5.74, 0.475, 16.182], [1.954, 5.442, 18.5], [9.454, 8.825, 19.034], [8.268, 3.666, 24.514], [5.868, 1.907, 22.505], [3.262, 7.354, 18.948], [0.617, 1.906, 22.503], [3.555, 3.974, 19.005], [3.478, 7.373, 16.838], [7.12, 1.913, 24.089], [5.782, 8.96, 20.398], [4.914, 2.515, 16.472], [0.709, 5.382, 20.337], [0.475, 5.18, 16.924], [8.35, 3.603, 18.131], [4.455, 3.666, 22.991], [5.73, 1.757, 20.294], [3.018, 7.164, 24.512], [5.868, 8.913, 22.504], [3.86, 4.146, 16.963], [9.706, 0.166, 22.986], [7.12, 5.415, 24.089], [3.34, 8.915, 22.698], [0.577, 3.667, 24.457], [4.456, 7.167, 22.988], [5.828, 0.166, 24.46], [0.576, 0.165, 24.459], [9.221, 4.306, 16.332], [0.654, 2.156, 20.391], [4.582, 5.665, 18.994], [9.706, 7.166, 22.986], [10.478, 7.944, 13.021], [1.359, 8.27, 16.244], [8.754, 0.394, 19.09], [7.362, 5.12, 18.998], [5.528, 8.524, 16.52], [2.005, 1.427, 18.935], [0.656, 0.066, 16.648], [7.903, 1.71, 14.342], [10.178, 7.025, 17.089], [9.852, 5.109, 18.758], [4.236, 3.211, 14.59], [3.69, 5.687, 15.297], [2.086, 8.807, 14.293], [7.476, 0.504, 15.556], [3.19, 1.178, 16.415], [0.139, 6.111, 11.966], [7.388, 2.322, 19.342], [1.153, 3.066, 16.678], [1.624, 1.429, 17.169], [6.818, 3.162, 16.579], [4.772, 8.738, 18.691], [4.513, 6.258, 12.522], [7.957, 3.966, 14.575]]}, "structure_after_r2SCAN": {"cell_angstrom": [10.5, 10.5, 30.0], "elements": "O O O O Si O O Si O O O Si O O Si O O Si O O O O O O O O O O Si O Si O Si O O Si O Si O O O O Si O Si O O Si O O Si Si Si O O Si O O O O O Si Si O Si Si O Si Si Si O O O O O O O O O O O Hf Hf O Hf Hf O O O O O O O O O O O O O Hf O Hf O Hf O O O Hf O O O O Hf O O O O O Hf O Hf O Hf Hf Hf Hf Hf Hf Hf Hf O O O Hf Hf O O Hf O O O Hf O Hf O Y Y O Y O O O O O O Y O Mo O Y O O Mo O O O Y", "tags": "10111101010011110011001101001001100010001001010101010111000000010100100111211111222121211122212122222212121112221111221211211111212212222222111211111111111111111111111", "positions_angstrom": [[1.386, 1.683, 10.323], [8.316, 8.392, 5.664], [4.251, 3.582, 11.707], [1.019, 10.368, 12.309], [1.215, 1.402, 11.923], [5.118, 7.113, 14.529], [6.318, 6.711, 5.485], [4.022, 2.556, 12.908], [1.421, 1.264, 5.739], [5.669, 1.151, 10.435], [6.534, 1.057, 6.164], [5.37, 5.598, 6.177], [5.74, 8.983, 10.278], [4.188, 5.292, 9.932], [7.01, 8.883, 11.255], [10.283, 2.099, 12.196], [9.181, 1.003, 5.805], [1.27, 0.757, 9.036], [7.64, 2.463, 11.758], [9.28, 4.353, 12.646], [0.269, 9.429, 5.94], [5.67, 9.144, 5.972], [6.708, 7.653, 12.268], [3.143, 7.563, 9.129], [2.613, 5.385, 7.78], [6.647, 5.305, 13.498], [7.86, 4.992, 8.341], [8.038, 2.604, 7.522], [3.637, 5.057, 11.432], [3.978, 0.631, 5.94], [2.709, 4.539, 6.396], [9.473, 6.085, 10.332], [2.478, 8.757, 10.023], [3.137, 3.019, 6.693], [5.168, 0.045, 8.237], [8.206, 8.943, 8.564], [1.24, 9.64, 9.445], [0.126, 0.5, 6.323], [1.202, 4.577, 5.804], [2.591, 0.856, 8.109], [2.531, 1.919, 12.742], [9.595, 8.329, 7.986], [6.825, 8.054, 6.246], [2.08, 5.154, 11.777], [2.78, 1.459, 6.608], [3.509, 10.001, 10.34], [8.992, 4.563, 6.002], [5.809, 6.597, 13.142], [10.44, 6.802, 6.011], [5.333, 1.55, 12.928], [10.389, 5.257, 6.484], [1.455, 8.895, 12.827], [3.793, 6.082, 8.621], [7.172, 10.301, 12.06], [9.364, 3.526, 10.044], [6.519, 1.27, 11.807], [3.939, 5.173, 5.508], [8.042, 10.459, 7.999], [7.034, 8.044, 7.875], [0.086, 0.824, 7.935], [4.993, 6.322, 7.578], [9.786, 8.22, 6.37], [7.77, 4.099, 6.992], [8.242, 8.81, 10.19], [9.235, 4.966, 9.211], [4.988, 10.323, 9.793], [6.305, 4.276, 6.333], [5.329, 0.082, 6.614], [9.165, 3.117, 11.589], [7.97, 1.132, 6.887], [10.423, 5.112, 8.119], [1.992, 8.106, 11.459], [1.27, 5.96, 14.995], [1.614, 7.158, 20.087], [5.545, 7.272, 24.011], [9.605, 7.115, 20.361], [4.621, 3.785, 20.332], [9.671, 3.778, 20.478], [9.7, 2.348, 18.233], [6.698, 0.077, 19.731], [8.308, 2.02, 22.249], [1.588, 9.017, 23.638], [4.174, 0.268, 22.538], [8.324, 0.259, 16.549], [9.421, 3.77, 22.538], [5.675, 5.787, 19.941], [5.586, 5.515, 22.055], [1.434, 8.792, 18.162], [4.467, 2.319, 18.213], [6.87, 7.814, 17.036], [7.987, 7.266, 24.064], [2.735, 0.268, 24.062], [3.059, 5.518, 22.25], [7.013, 9.264, 14.608], [0.294, 7.27, 24.01], [1.74, 3.833, 20.097], [5.545, 3.768, 24.013], [0.337, 9.016, 22.053], [2.735, 3.768, 24.066], [1.587, 5.518, 23.638], [7.986, 0.267, 24.062], [6.84, 9.017, 23.639], [4.283, 0.259, 20.448], [1.588, 2.016, 23.638], [6.813, 7.491, 19.781], [0.336, 5.518, 22.051], [10.132, 0.327, 20.241], [0.263, 8.766, 19.815], [4.305, 7.334, 20.448], [3.058, 2.019, 22.249], [8.31, 9.017, 22.249], [8.307, 5.519, 22.248], [8.254, 7.152, 18.157], [5.503, 0.518, 15.976], [1.609, 5.431, 18.08], [9.143, 8.91, 18.652], [7.986, 3.769, 24.065], [5.586, 2.01, 22.056], [2.938, 7.409, 18.504], [0.335, 2.009, 22.054], [3.21, 3.962, 18.651], [3.117, 7.354, 16.445], [6.838, 2.016, 23.64], [5.466, 9.041, 19.934], [4.724, 2.55, 16.186], [0.393, 5.49, 19.908], [0.172, 5.282, 16.506], [8.089, 3.732, 17.791], [4.173, 3.769, 22.542], [5.498, 1.831, 19.901], [2.735, 7.268, 24.063], [5.586, 9.016, 22.055], [3.544, 4.128, 16.626], [9.424, 0.269, 22.536], [6.838, 5.518, 23.64], [3.058, 9.018, 22.248], [0.295, 3.77, 24.007], [4.173, 7.27, 22.539], [5.546, 0.269, 24.011], [0.294, 0.268, 24.01], [8.945, 4.373, 15.991], [0.383, 2.29, 19.916], [4.207, 5.697, 18.6], [9.424, 7.269, 22.536], [10.686, 8.004, 13.318], [1.066, 8.329, 15.734], [8.486, 0.494, 18.67], [7.024, 5.246, 18.558], [5.108, 8.575, 16.102], [1.81, 1.913, 18.374], [0.502, 0.179, 16.162], [7.833, 1.538, 14.127], [9.88, 7.114, 16.643], [9.525, 5.253, 18.352], [4.165, 3.352, 14.32], [3.395, 5.642, 14.934], [2.426, 8.939, 14.106], [7.186, 0.344, 15.239], [2.98, 1.31, 15.91], [0.155, 6.119, 12.087], [7.179, 2.43, 19.025], [0.83, 3.141, 15.928], [1.393, 1.618, 16.6], [6.648, 3.135, 16.276], [4.41, 8.812, 18.256], [4.392, 6.118, 12.43], [7.8, 3.794, 14.265]]}, "run_times": ["melt and quench of 2 cells with the learned potential PET-MAD, 64 runs (167 atoms): 3,238 to 5,527 s each on 4 vCPUs (AMD EPYC, Intel Xeon).", "r²SCAN relaxation, 128 runs (167 atoms): 131 to 953 s each on 16 vCPUs (AMD EPYC, Intel Xeon).", "HSE06 single point, 4 runs (167 atoms): 482 to 805 s each on 16 vCPUs (AMD EPYC, Intel Xeon)."]}